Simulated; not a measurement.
{"formula": "NaBH4", "space_group": "P4_2/nmc", "property": "relaxed structure and ground state", "method": {"name": "RPBE", "program": "dft", "in_general": "The crystal is relaxed with density functional theory in a plane-wave PAW code, using RPBE, a GGA functional, with spin. DFT starts from a learned potential's guess (PET-MAD or PET-OMat) where that lies near the starting structure, and from the starting structure too where the guess goes far. A few collinear magnetic orders are tried wherever a moment survives, and the relaxation keeps the starting symmetry unless such an order lowers it. All this is at 0 K, for perfectly ordered crystals, without zero-point energy, spin–orbit coupling, a Hubbard U or long-range dispersion forces.", "caveats": ["At room temperature it is cubic, with its BH₄ ions oriented at random. This is the ordered tetragonal form that it takes when cold."]}, "values": {"volume_Å3_per_atom": 10.21, "density_g_per_cm3": 1.03, "formation_energy_eV_per_atom": -0.295, "band_gap_eV": 6.47, "least_direct_gap_eV": 6.49, "magnetic_order": "none"}, "structure": {"origin_choice": 2, "cell": {"a": 4.509, "c": 6.027}, "sites": [["Na", "2a", 0.75, 0.25, 0.75], ["B", "2b", 0.75, 0.25, 0.25], ["H", "8g", 0.25, 0.5266, 0.6332]], "relaxed_in": "RPBE", "starting_structure": "a calculated one from the Materials Project", "before_relaxation": {"space_group": "P4_2/nmc", "origin_choice": 2, "cell": {"a": 4.276, "c": 5.799}, "sites": [["Na", "2a", 0.75, 0.25, 0.75], ["B", "2b", 0.75, 0.25, 0.25], ["H", "8g", 0.25, 0.5168, 0.6293]]}}, "notes_on_the_results": {"notes": ["Relaxed NaBH₄: space group P4_2/nmc, 12 atoms in the primitive cell, 10.21 Å³ per atom, 1.03 g/cm³", "Neighbours: Na has 12 H (4 at 2.52 and 8 at 2.67 Å). B has 4 H at 1.23 Å. H has 1 B at 1.23 Å and 3 Na (1 at 2.52 and 2 at 2.67 Å).", "Formation energy: −0.295 eV per atom, from bcc Na (space group Im-3m), α-rhombohedral B (space group R-3m) and H₂ molecules.", "Magnetism: no moments survive from a start with parallel spins.", "Band gap (RPBE): 6.47 eV, indirect, from Γ to a point near k = (0, 0, 0.14). At their nearest, the two edges' k-points lie 0.15 Å⁻¹ apart. The least direct gap is 6.49 eV, at a point near k = (0, 0, 0.12). Here k is in the reciprocal axes of the conventional cell."]}, "run_times": {"this_calculation": ["RPBE single point (12 atoms, 96 k-points, spin-polarised): 4 s on 4 vCPUs (AMD EPYC).", "RPBE relaxation, 2 runs (12 atoms): 4 s (294 k-points, 2 steps) and 6 s (96 k-points, 10 steps) on 4 vCPUs (AMD EPYC).", "RPBE single point with band energies, 2 runs (12 atoms, 72 k-points): 4 s (bands at 15 k-points) and 5 s (bands at 94 k-points) on 4 vCPUs (AMD EPYC).", "Together these used 92 vCPU-seconds."]}}